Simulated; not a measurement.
{"formula": "MoTe2", "space_group": "P6_3/mmc", "property": "a dopant's or impurity's charge states, levels and formation energy", "of": {"defect": "Ni on Mo's site"}, "series": ["Guests on Mo's site in MoTe2 (P6_3/mmc)", "Ni on Mo's site in different crystals"], "results": {"r²SCAN+rVV10": {"method": {"name": "r²SCAN+rVV10 supercell at one k-point, searched from several starting structures in PBEsol, corrected for its size, and set against HSE06's band edges, with the energies of the states that are stable or nearly so from a larger supercell of 114 atoms at four k-points", "program": "VASP 6.6.1 for the supercells and the alignment of the band edges, and our DFT code for the host's permittivities, gap in HSE06 and competing phases, with our own scripts for the search, the relaxations and the size correction", "known_error": "As it's run here, against 45 measured levels of 3d metals on a site (19 in Si or Ge), this method was 0.21 eV off on average, or 17% of the gap (101% at worst), and mostly too high, where guessing mid-gap is 24% off. Any that it didn't find in the gap (8) count as at its edge. That missed our pass mark, since it often mistook the change from one guest to another. As it's run here, 30 levels of 3d metals were 0.19 eV from measured ones on average, or 22% of their mean depth, and mostly too high. Any that it didn't find in the gap (1) count as at its edge. The tests of the method as it's run here weren't blind: the calculation, and our rules for which values count, were refined after results on those cases had been seen, though nothing was fitted to them. With earlier builds and no larger supercell, a blind test passed our mark on 28 levels of Ti to Cu, nearly all in tetrahedral semiconductors, whose depths were 0.18 eV from measured ones on average (21% of the mean depth), though both in gaps of over 3.5 eV were 0.8 eV too high. Formation energies were checked only for 8 interstitial 3d metals in Si, and were 0.43 eV (16%) from measured ones on average, and mostly too low.", "formation_energies": "They are VASP's, all raised by 0.01 eV, which is our DFT code's difference from it on single points at a charge of 0, each with its own elements. That is because VASP's PAW files here are lighter."}, "values": {"host_band_gap_in_HSE06_eV": 1.19, "stable_charges": [1, 0, -1, -2], "further_charges_may_be_stable": true, "transition_levels": [{"charges": "+1/0", "above_valence_band_eV": 0.48, "below_conduction_band_eV": 0.71}, {"charges": "0/-1", "above_valence_band_eV": 0.71, "below_conduction_band_eV": 0.48}, {"charges": "-1/-2", "above_valence_band_eV": 1.04, "below_conduction_band_eV": 0.15}], "formation_energy_with_fermi_level_at_valence_band_top_eV": {"+1": 1.6, "0": 2.08, "-1": 2.79, "-2": 3.83, "-3": 5.11, "-4": 6.89}, "formation_energy_with_fermi_level_in_mid_gap_eV": 2.08, "growth_for_these_energies": {"favours_the_defect": "most", "chemical_potentials_from_elements_at_0_K_eV": {"Ni": -0.14, "Mo": -0.33}, "in_equilibrium_with": ["solid NiTe₂ from the Materials Project"]}, "unpaired_electrons": {"+1": 1, "0": null, "-1": null, "-2": null}, "capture_of_a_carrier": {"charge_before": 1, "captures": "electron", "zero_phonon_line_eV": 0.71, "relaxation_energy_eV": 0.03, "mean_phonon_energy_meV": null, "huang_rhys_factor": null, "classical_barrier_to_nonradiative_capture_eV": null, "emission_peak_if_radiative_eV": 0.68, "emission_width_at_300_K_eV": 0.09}}, "bader_charges": {"method": "Bader's partition of r²SCAN+rVV10's density in our DFT code, on VASP's structures and spins, in units of e. They are usually much smaller than formal charges.", "by_the_cell's_charge": {"+2": {"guest": 0.06, "atom_that_it_replaces": 0.68, "nearest_neighbours": [{"element": "Te", "count": 6, "mean_charge": -0.14, "in_the_perfect_crystal": -0.34}]}, "+1": {"guest": 0.06, "atom_that_it_replaces": 0.68, "nearest_neighbours": [{"element": "Te", "count": 6, "mean_charge": -0.18, "in_the_perfect_crystal": -0.34}]}, "0": {"guest": 0.07, "atom_that_it_replaces": 0.68, "nearest_neighbours": [{"element": "Te", "count": 6, "mean_charge": -0.21, "in_the_perfect_crystal": -0.34}]}, "−1": {"guest": 0.06, "atom_that_it_replaces": 0.68, "nearest_neighbours": [{"element": "Te", "count": 6, "mean_charge": -0.24, "in_the_perfect_crystal": -0.34}]}, "−2": {"guest": 0.04, "atom_that_it_replaces": 0.68, "nearest_neighbours": [{"element": "Mo", "count": 1, "mean_charge": 0.66, "in_the_perfect_crystal": 0.68}, {"element": "Te", "count": 5, "mean_charge": -0.3, "in_the_perfect_crystal": -0.34}]}}}, "second_code": {"method": "Our DFT code repeated the stable states in r²SCAN+rVV10 as single points on VASP's structures and spins, with its own PAW files and its own energies of the elements. It then searched each for a lower electronic state, with the spin free and the atoms held. The structures, the band edges, any change in a larger supercell and any hydrogen-like estimate are taken from the first calculation, so those aren't checked.", "levels_above_valence_band": {"(+1/0)": {"VASP_eV": 0.48, "dft_eV": 0.48, "difference_as_percent_of_the_gap": 0.3}, "(0/−1)": {"VASP_eV": 0.71, "dft_eV": 0.71, "difference_as_percent_of_the_gap": 0.1}, "(−1/−2)": {"VASP_eV": 1.04, "dft_eV": 1.05, "difference_as_percent_of_the_gap": 1.0}}, "formation_energy_from_the_elements_in_mid_gap": {"VASP_eV": 2.26, "dft_eV": 2.27, "difference_as_percent": 0.3}, "search_by_charge": {"+2": "It found no state more than 0.05 eV lower.", "+1": "It found no state more than 0.05 eV lower.", "0": "It found no state more than 0.05 eV lower.", "−1": "It found no state more than 0.05 eV lower.", "−2": "It found no state more than 0.05 eV lower."}}}, "HSE06": {"method": {"name": "HSE06 supercell at one k-point, with the atoms relaxed from where r²SCAN+rVV10 left them after a search in PBEsol, and corrected for its size, with r²SCAN+rVV10's changes of energy in a larger supercell of 114 atoms at four k-points", "program": "Our DFT code, after the semilocal runs in VASP 6.6.1, with our own scripts for the search, the relaxations and the size correction", "known_error": "As it's run here, against 45 measured levels of 3d metals on a site (19 in Si or Ge), this method was 0.18 eV off on average, or 16% of the gap (101% at worst), where guessing mid-gap is 24% off. Any that it didn't find in the gap (7) count as at its edge. That missed our pass mark, since it often mistook the change from one guest to another. As it's run here, 30 levels of 3d metals were 0.18 eV from measured ones on average, or 21% of their mean depth. Any that it didn't find in the gap (5) count as at its edge. The tests of the method as it's run here weren't blind: the calculation, and our rules for which values count, were refined after results on those cases had been seen, though nothing was fitted to them."}, "values": {"host_band_gap_eV": 1.21, "stable_charges": null, "transition_levels": [{"charges": "+2/+1", "above_valence_band_eV": null, "below_conduction_band_eV": null}, {"charges": "+1/0", "above_valence_band_eV": null, "below_conduction_band_eV": null}, {"charges": "0/-1", "above_valence_band_eV": null, "below_conduction_band_eV": null}, {"charges": "-1/-2", "above_valence_band_eV": null, "below_conduction_band_eV": null}]}}, "DD-RSH-CAM": {"method": {"name": "DD-RSH-CAM supercell at one k-point, with the atoms relaxed from where r²SCAN+rVV10 left them after a search in PBEsol, and also from where the other hybrid did, and corrected for its size, with r²SCAN+rVV10's changes of energy in a larger supercell of 114 atoms at four k-points", "program": "Our DFT code, after the semilocal runs in VASP 6.6.1, with our own scripts for the search, the relaxations and the size correction", "known_error": "As it's run here, against 42 measured levels of 3d metals on a site (19 in Si or Ge), this method was 0.23 eV off on average, or 19% of the gap (89% at worst), where guessing mid-gap is 24% off. Any that it didn't find in the gap (7) count as at its edge. That missed our pass mark, since it often mistook the change from one guest to another. It gave no value for 3 more. As it's run here, 27 levels of 3d metals were 0.44 eV from measured ones on average, or 51% of their mean depth. We count that as a miss. Any that it didn't find in the gap (7) count as at its edge. It gave no value for 3 more, which may be the harder ones. The tests of the method as it's run here weren't blind: the calculation, and our rules for which values count, were refined after results on those cases had been seen, though nothing was fitted to them."}, "values": {"host_band_gap_eV": 1.14, "stable_charges": null, "transition_levels": [{"charges": "+1/0", "above_valence_band_eV": null, "below_conduction_band_eV": null}, {"charges": "0/-1", "above_valence_band_eV": null, "below_conduction_band_eV": null}, {"charges": "-1/-2", "above_valence_band_eV": null, "below_conduction_band_eV": null}]}}}, "agreement": "This defect has settled charges or levels only in r²SCAN+rVV10, so no other functional confirms them.", "formation_energy_from_the_elements_in_mid_gap": {"about": "The guest comes from its element at 0 K, and any atom that it replaces returns to its own, so no compound limits their chemical potentials. The Fermi level is in the middle of HSE06's gap, and each method has its own lowest charge there. The elements have r²SCAN's structures and magnetic orders in each method, but for weak moments and moves worth under 0.05 eV, and any change that r²SCAN found in a larger supercell is added in each. Unless it's noted otherwise, the r²SCAN and rev-vdW-DF2 values are VASP's, shifted by our DFT code's difference from it on single points in r²SCAN. The HSE06 value comes from the same code and supercells as its levels, with no dispersion forces. The rev-vdW-DF2 value comes from single points in VASP on r²SCAN's structures and spins, at each charge within 0.5 eV of the lowest in r²SCAN. HSE06's and rev-vdW-DF2's formation energies haven't been checked against measurements.", "r²SCAN+rVV10": {"program": "VASP, shifted towards our DFT code", "charge": 0, "energy_eV": 2.27}, "HSE06": {"no_value": "It isn't settled in this method."}, "rev-vdW-DF2": {"program": "VASP, shifted towards our DFT code", "charge": 0, "energy_eV": 2.18}, "agreement": {"on_the_sign": "they agree", "spread_eV": 0.09, "spread_as_percent_of_the_mean_size": 4}}, "explaining_quantities": {"about": "These are for the first supercell, and the charges that came out stable, except those whose energy is only an estimate. Each functional relaxes from the last one's structure, and stops once it's predicted to gain under 8 meV more (16 in r²SCAN, after its first step), so distances may be a few hundredths of an Å off its own minimum, or still the last one's. One k-point can split bonds that should be equal, by as much as 6% for a soft centre in a narrow gap, and so a splitting of that size doesn't show a real distortion. A guest's move off its site may be false too. Orbitals are Kohn–Sham ones at the supercell's one k-point, which misses the band edges, and count from that functional's own valence-band top with no correction for the cell's charge, so they aren't transition levels. The nearest atoms needn't all be bonded.", "host_band_edges_on_r²SCAN+rVV10's_structure_with_the_mean_potentials_aligned": {"r²SCAN+rVV10": {"valence_band_top_eV": 0.0, "conduction_band_bottom_eV": 0.86}, "HSE06": {"valence_band_top_eV": -0.25, "conduction_band_bottom_eV": 0.94}}, "host_static_permittivity_in_r²SCAN_principal_values": [8.9, 20.4, 20.4], "r²SCAN+rVV10": {"moments_and_shares": "within VASP's atomic spheres", "nearest_atoms_of_the_replaced_atom_Å": {"Te": [2.71, 2.71, 2.72, 2.72, 2.72, 2.72]}, "by_charge": {"+2": {"is_settled": false, "no_atom_moved_in_this_functional": true, "nearest_atoms_Å": {"Te": [2.59, 2.59, 2.59, 2.59, 2.62, 2.62]}, "guest_off_its_site_Å": 0.13, "largest_move_of_a_host_atom_Å": 0.25, "the_cell's_moment_μB": 0, "highest_filled_orbital": {"eV": -0.14, "percent_on_the_guest": 0}, "lowest_empty_orbital": {"eV": 0.04, "percent_on_the_guest": 8}}, "+1": {"nearest_atoms_Å": {"Te": [2.58, 2.59, 2.59, 2.59, 2.6, 2.6]}, "guest_off_its_site_Å": 0.05, "largest_move_of_a_host_atom_Å": 0.2, "the_cell's_moment_μB": 1, "moment_on_the_guest_μB": 0.06, "highest_filled_orbital": {"eV": -0.05, "percent_on_the_guest": 7}, "lowest_empty_orbital": {"eV": 0.26, "percent_on_the_guest": 7}}, "0": {"is_settled": false, "no_atom_moved_in_this_functional": true, "nearest_atoms_Å": {"Te": [2.58, 2.58, 2.58, 2.58, 2.6, 2.6]}, "guest_off_its_site_Å": 0.05, "largest_move_of_a_host_atom_Å": 0.2, "the_cell's_moment_μB": 2, "moment_on_the_guest_μB": 0.14, "highest_filled_orbital": {"eV": 0.3, "percent_on_the_guest": 9}, "lowest_empty_orbital": {"eV": 0.57, "percent_on_the_guest": 6}}, "-1": {"is_settled": false, "nearest_atoms_Å": {"Te": [2.58, 2.58, 2.59, 2.59, 2.59, 2.59]}, "guest_off_its_site_Å": 0.05, "largest_move_of_a_host_atom_Å": 0.25, "the_cell's_moment_μB": 1, "moment_on_the_guest_μB": 0.06, "highest_filled_orbital": {"eV": 0.53, "percent_on_the_guest": 5}, "lowest_empty_orbital": {"eV": 1.01, "percent_on_the_guest": 23}}, "-2": {"is_settled": false, "nearest_atoms_Å": {"Te": [2.47, 2.49, 2.5, 2.51, 2.75], "Mo": [3.02, 3.04]}, "guest_off_its_site_Å": 0.76, "largest_move_of_a_host_atom_Å": 0.48, "the_cell's_moment_μB": 2, "moment_on_the_guest_μB": 0.17, "highest_filled_orbital": {"eV": 0.66, "percent_on_the_guest": 9}, "lowest_empty_orbital": {"eV": 0.99, "percent_on_the_guest": 13}}}}, "HSE06": {"moments_and_shares": "Hirshfeld's and Voronoi's, in our DFT code", "nearest_atoms_of_the_replaced_atom_Å": {"Te": [2.7, 2.7, 2.71, 2.71, 2.71, 2.71]}, "by_charge": {"+2": {"is_settled": false, "nearest_atoms_Å": {"Te": [2.57, 2.58, 2.58, 2.58, 2.62, 2.62]}, "guest_off_its_site_Å": 0.15, "largest_move_of_a_host_atom_Å": 0.26, "the_cell's_moment_μB": 0, "highest_filled_orbital": {"eV": -0.15, "percent_on_the_guest": 0}, "lowest_empty_orbital": {"eV": 0.24, "percent_on_the_guest": 5}}, "+1": {"is_settled": false, "nearest_atoms_Å": {"Te": [2.57, 2.57, 2.58, 2.58, 2.59, 2.59]}, "guest_off_its_site_Å": 0.04, "largest_move_of_a_host_atom_Å": 0.19, "the_cell's_moment_μB": 1, "moment_on_the_guest_μB": 0.05, "highest_filled_orbital": {"eV": -0.17, "percent_on_the_guest": 1}, "lowest_empty_orbital": {"eV": 0.55, "percent_on_the_guest": 4}}, "0": {"is_settled": false, "nearest_atoms_Å": {"Te": [2.58, 2.58, 2.58, 2.58, 2.58, 2.58]}, "guest_off_its_site_Å": 0.02, "largest_move_of_a_host_atom_Å": 0.24, "the_cell's_moment_μB": 2, "moment_on_the_guest_μB": 0.08, "highest_filled_orbital": {"eV": 0.04, "percent_on_the_guest": 3}, "lowest_empty_orbital": {"eV": 0.78, "percent_on_the_guest": 3}}, "-1": {"is_settled": false, "nearest_atoms_Å": {"Te": [2.57, 2.57, 2.58, 2.58, 2.58, 2.58]}, "guest_off_its_site_Å": 0.05, "largest_move_of_a_host_atom_Å": 0.24, "the_cell's_moment_μB": 1, "moment_on_the_guest_μB": 0.06, "highest_filled_orbital": {"eV": 0.41, "percent_on_the_guest": 3}, "lowest_empty_orbital": {"eV": 1.28, "percent_on_the_guest": 3}}, "-2": {"is_settled": false, "nearest_atoms_Å": {"Te": [2.47, 2.48, 2.49, 2.49, 2.73], "Mo": [3.03, 3.04]}, "guest_off_its_site_Å": 0.75, "largest_move_of_a_host_atom_Å": 0.48, "the_cell's_moment_μB": 2, "moment_on_the_guest_μB": 0.23, "highest_filled_orbital": {"eV": 0.64, "percent_on_the_guest": 4}, "lowest_empty_orbital": {"eV": 1.43, "percent_on_the_guest": 8}}}}, "DD-RSH-CAM": {"moments_and_shares": "Hirshfeld's and Voronoi's, in our DFT code", "nearest_atoms_of_the_replaced_atom_Å": {"Te": [2.7, 2.7, 2.71, 2.71, 2.71, 2.71]}, "by_charge": {"+1": {"is_settled": false, "nearest_atoms_Å": {"Te": [2.67, 2.69, 2.69, 2.72, 2.73, 2.73]}, "guest_off_its_site_Å": 0.05, "largest_move_of_a_host_atom_Å": 0.21, "the_cell's_moment_μB": 1, "moment_on_the_guest_μB": 1.48, "highest_filled_orbital": {"eV": -0.14, "percent_on_the_guest": 1}, "lowest_empty_orbital": {"eV": 0.44, "percent_on_the_guest": 5}}, "0": {"is_settled": false, "nearest_atoms_Å": {"Te": [2.68, 2.68, 2.7, 2.7, 2.7, 2.7]}, "guest_off_its_site_Å": 0.01, "largest_move_of_a_host_atom_Å": 0.26, "the_cell's_moment_μB": 2, "moment_on_the_guest_μB": 1.46, "highest_filled_orbital": {"eV": -0.02, "percent_on_the_guest": 1}, "lowest_empty_orbital": {"eV": 0.62, "percent_on_the_guest": 6}}, "-1": {"is_settled": false, "nearest_atoms_Å": {"Te": [2.66, 2.68, 2.68, 2.7, 2.73, 2.73]}, "guest_off_its_site_Å": 0.06, "largest_move_of_a_host_atom_Å": 0.24, "the_cell's_moment_μB": 1, "moment_on_the_guest_μB": 1.47, "highest_filled_orbital": {"eV": 0.33, "percent_on_the_guest": 2}, "lowest_empty_orbital": {"eV": 0.77, "percent_on_the_guest": 5}}, "-2": {"is_settled": false, "nearest_atoms_Å": {"Te": [2.57, 2.61, 2.62, 2.63, 2.83], "Mo": [3.16, 3.19]}, "guest_off_its_site_Å": 0.61, "largest_move_of_a_host_atom_Å": 0.26, "the_cell's_moment_μB": 2, "moment_on_the_guest_μB": 1.53, "highest_filled_orbital": {"eV": 0.57, "percent_on_the_guest": 3}, "lowest_empty_orbital": {"eV": 1.0, "percent_on_the_guest": 4}}}}}, "structure": {"host": {"relaxed_in": "r²SCAN+rVV10", "relaxed_by": "our DFT code", "cell": {"a": 3.542, "c": 14.181}, "sites": [["Mo", "2c", "1/3", "2/3", 0.25], ["Te", "4f", "1/3", "2/3", 0.6235]], "starting_structure": "a measured one from the Crystallography Open Database"}, "defect_in_r²SCAN+rVV10": {"supercell_vectors_Å": [[10.627, 0.0, 0.0], [5.313, 9.203, 0.0], [0.0, 0.0, 14.181]], "the_16_nearest_atoms_from_the_guest_by_charge_Å": {"+2, not settled": [["Te", 1.65, -1.13, 1.64], ["Te", 1.65, -1.14, -1.64], ["Te", -0.15, 2.01, -1.64], ["Te", -0.15, 2.01, 1.64], ["Te", -1.8, -1.04, 1.6], ["Te", -1.8, -1.04, -1.59], ["Mo", 3.57, -0.09, 0.0], ["Mo", 1.71, 3.14, 0.0], ["Mo", 1.74, -3.36, 0.0], ["Mo", -2.04, 3.2, 0.0], ["Mo", -3.8, -0.02, 0.0], ["Mo", -1.91, -3.29, 0.0], ["Te", 3.43, 1.98, 1.78], ["Te", 3.43, 1.98, -1.78], ["Te", -3.65, 1.99, -1.82], ["Te", -3.65, 1.99, 1.83]], "+1": [["Te", -0.04, 1.99, 1.64], ["Te", -0.03, 1.99, -1.65], ["Te", 1.71, -1.06, 1.64], ["Te", 1.71, -1.06, -1.64], ["Te", -1.76, -1.04, 1.6], ["Te", -1.76, -1.04, -1.61], ["Mo", 1.79, 3.21, 0.0], ["Mo", -1.88, 3.17, 0.0], ["Mo", 3.69, -0.09, 0.0], ["Mo", 1.81, -3.25, 0.0], ["Mo", -3.76, -0.04, 0.0], ["Mo", -1.89, -3.28, 0.0], ["Te", 3.48, 1.99, 1.77], ["Te", 3.48, 1.99, -1.77], ["Te", -3.57, 2.01, 1.79], ["Te", -3.58, 2.01, -1.79]], "0, not settled": [["Te", 1.71, -1.05, 1.62], ["Te", 1.72, -1.05, -1.62], ["Te", -0.04, 2.0, -1.64], ["Te", -0.04, 2.0, 1.64], ["Te", -1.77, -1.03, -1.6], ["Te", -1.77, -1.03, 1.6], ["Mo", 1.77, 3.21, 0.0], ["Mo", 3.68, -0.08, 0.0], ["Mo", -1.88, 3.19, 0.0], ["Mo", 1.83, -3.24, 0.0], ["Mo", -3.76, -0.02, 0.0], ["Mo", -1.87, -3.26, 0.0], ["Te", 3.5, 2.01, 1.76], ["Te", 3.5, 2.01, -1.76], ["Te", -3.56, 2.03, 1.8], ["Te", -3.57, 2.03, -1.8]], "-1, not settled": [["Te", 0.0, 1.99, -1.65], ["Te", 0.0, 1.99, 1.65], ["Te", -1.75, -1.05, -1.59], ["Te", -1.75, -1.05, 1.59], ["Te", 1.73, -1.04, 1.63], ["Te", 1.73, -1.04, -1.63], ["Mo", -1.82, 3.18, 0.0], ["Mo", 1.75, 3.26, 0.0], ["Mo", 1.84, -3.23, 0.0], ["Mo", 3.74, -0.17, 0.0], ["Mo", -3.78, -0.08, 0.0], ["Mo", -1.88, -3.29, 0.0], ["Te", 3.48, 1.97, 1.72], ["Te", 3.48, 1.97, -1.72], ["Te", -3.54, 2.0, 1.77], ["Te", -3.54, 2.0, -1.77]], "-2, not settled": [["Te", -1.88, -0.34, -1.57], ["Te", 1.88, -0.38, -1.59], ["Te", -1.71, -0.18, 1.81], ["Te", 1.7, -0.22, 1.83], ["Te", -0.03, 2.49, -1.15], ["Mo", 1.83, -2.39, 0.19], ["Mo", -1.86, -2.39, 0.2], ["Te", -0.04, 2.99, 2.26], ["Te", -0.02, -3.41, -1.56], ["Mo", 3.75, 0.58, 0.21], ["Mo", -3.77, 0.68, 0.21], ["Te", -0.01, -3.35, 1.99], ["Mo", -1.8, 3.91, 0.36], ["Mo", 1.7, 3.97, 0.35], ["Te", 3.43, 2.74, -1.45], ["Te", -3.51, 2.79, -1.5]]}}}, "notes": {"on all the methods": ["Charges from +2 to −4 were calculated, in a supercell of 54 atoms whose images lie 10.6 Å apart. There, at one mean-value k-point, away from Γ, VASP relaxed 110 defect structures with PBEsol, and then, with r²SCAN+rVV10, the best at each charge that the defect held. A relaxation stops, often at its first step in the second functional, once it is predicted to gain under 4 meV more in the first or 8 meV in the second (16 after its first step), and that gain is counted. One that runs out of steps may have up to 50 meV left. The size correction (after Kumagai and Oba) uses a static permittivity of 9 to 20 by axis. That correction takes the crystal as uniform, and served for the search's comparisons of sites, structures and spins in PBEsol and r²SCAN+rVV10, and for relaxation energies. For the formation energies and levels it was then replaced, in each functional and supercell, by a like correction for a Gaussian charge in a stack of dielectric slabs, one for each layer, with 0.5 Å of vacuum between them and the same overall permittivities. That includes a dipole across the nearest gap between layers, whose size was matched to the far atoms' potentials. None of the tests against measurements used the slabs. Of the structures in PBEsol, 56 began from random distortions, at charges of +2, +1, 0, −1, −2 and −3, and one of these came to no usable end. Where PBEsol left other forms near the best there, the lowest few were relaxed in r²SCAN+rVV10 too. Last, six in PBEsol began from the best structure of a nearby charge. That stage found no clearly lower state that is counted. Since the first supercell's size can decide between close structures, two more of them, at charges of +1 and −1, were relaxed in r²SCAN+rVV10 in a larger one too. No clearly lower state came of that.", "Only the nearest neighbours are listed, so longer bonds may be left out.", "Every value leaves out spin–orbit coupling, which in r²SCAN+rVV10 hardly changes the host's gap.", "The host was relaxed with its symmetry kept. On a coarser k-mesh that both codes took, VASP's gap with the supercell's PAW files differs from our DFT code's in HSE06 by −0.004 eV (−0.3%), and in DD-RSH-CAM by +0.008 eV (+0.7%).", "DD-RSH-CAM's share of exact exchange comes from the electronic permittivity in r²SCAN, and wasn't made self-consistent. Fitted to the screening in the random-phase approximation on r²SCAN's bands, its inverse range is 1.32 Å⁻¹.", "The search can still miss a lower structure. In 91 settled defects of a random sample, twelve further random starting structures at each charge that they held lowered the least energy at some Fermi level by over 0.1 eV in 11, in r²SCAN's first supercell. The median of those falls was 0.4 eV (17% of the gap), and the largest 1.9 eV. Counting unstable charges too, 27 of 424 states fell by over 0.1 eV. This record's values include no such further random structures.", "To scale any error here, 0.1 eV is 8.4% of this crystal's gap in HSE06. The tests and other runs of ours that the methods' notes cite mostly used earlier builds of the programs."], "on r²SCAN+rVV10": ["Aligned by the mean electrostatic potential, HSE06's valence-band top lies 0.25 eV below r²SCAN+rVV10's, and its conduction-band bottom 0.08 eV above r²SCAN+rVV10's, whose gap is 0.86 eV with the supercell's settings. Unless it is said below, a deep level stays put while those edges move, so its depth changes by that edge's shift.", "With r²SCAN+rVV10, VASP also relaxed the states that are stable or nearly so in a larger supercell, of 114 atoms whose images lie 15.4 Å apart, and corrected them likewise. That changed their energies by +0.26 eV at +1, +0.22 eV at 0, +0.15 eV at −1, +0.03 eV at −2 and −0.03 eV at −3. In that cell they and the perfect crystal were last relaxed with four k-points in place of one, which by itself changed their energies by up to 0.04 eV. One more state was run in that cell, but at a charge of +2, a filled level lies too near an empty one there to be sure that it holds its electrons, so its energy is less sure. The results include those changes, while the structures and the relaxation that follows a capture are the first cell's. Any other charge takes the change of the nearest one that was repeated. Counting from the valence-band top, the first cell alone gave (+2/+1) at 0.24 eV; (+1/0) at 0.52 eV; (0/−1) at 0.78 eV; (−1/−2) at 1.16 eV. Not all of that is settled. A still larger cell might move (−1/−2) and the formation energy by up to as much again, either way.", "Where one more hole or electron leaves the structure and the other spins much as they were, the number of such carriers that are taken to move with their band edge grows by at most one, and beyond the stable charges it doesn't fall. ", "At a charge of −2, with two unpaired electrons and 72% of the atoms' spin on four Mo, it has 5 Te at 2.47 to 2.75 Å and 1 Mo at 3.02 Å, where Mo had 6 Te at 2.72 Å (of which 1 Te is now 3.75 Å away), and lies 0.8 Å off the site. At a charge of −1, with one unpaired electron and 78% of the atoms' spin on five Mo, it has 6 Te at 2.59 Å, where Mo had 6 Te at 2.72 Å. At a charge of 0, with two unpaired electrons and 77% of the atoms' spin on five Mo, it has 6 Te at 2.59 Å, where Mo had 6 Te at 2.72 Å. At a charge of +1, with one unpaired electron and 53% of the atoms' spin on two Mo, it has 6 Te at 2.59 Å, where Mo had 6 Te at 2.72 Å. At a charge of +2, it has 6 Te at 2.59 to 2.62 Å, where Mo had 6 Te at 2.72 Å.", "At a charge of +1 the defect can capture an electron from the conduction-band bottom, which frees 0.71 eV. The atoms then move, by 1.0 amu^½ Å in mass-weighted distance, and give 0.03 eV to phonons, so the emission peaks at 0.68 eV. They relax too little within the cell for the phonons' energy to be told from noise, but by a classical estimate the band is 0.09 eV wide at half its height at 300 K. As it came, that energy is 19 meV, for a Huang–Rhys factor of 1.4, which is only for information. The two states' parabolas cross 4.2 eV up, which is the classical barrier to capture without light. Any error in HSE06's gap passes into these energies. This isn't the light of a transition within Ni's own d or f shells, which wasn't calculated. With so little relaxation the barrier can't be told from noise either. In our tests of an earlier version of this method in GaN, emission peaks were 0.15 to 0.9 eV too low, or 4 to 26% of its gap. This capture's relaxation rests on one k-point in the first supercell, and has no usable check on more. ", "Each layer's mean position in its plane was held, since in a supercell one defect can make whole layers slide, as it couldn't in a large crystal. Where Ni has a partly filled d or f shell, its levels are less sure, since r²SCAN misplaces such a shell. The spin isn't settled, since in the first supercell, with no unpaired electrons the charge of 0 lies only about 0.08 eV higher than with two; and with three unpaired electrons the charge of −1 lies only about 0.11 eV higher than with one; and with no unpaired electrons the charge of −2 lies only about 0.01 eV higher than with two. That near the conduction-band bottom, and at so high a charge, (−1/−2) may not lie in the gap at all, given the error of the correction for the cell's size.", "At a charge of +2 the larger supercell gave no usable energy for its lowest state, so that charge's energy and levels aren't settled. Whether a charge more positive than +1 is stable isn't known, since that turns on an energy that this method can't give.", "These numbers aren't settled, and are only for information. With the Fermi level at the valence-band top, the formation energy came out at 1.36 eV at a charge of +2. Counted from the valence-band top, the runs put the level (+2/+1) at 0.24 eV.", "At a charge of −4, where it isn't stable, the last carriers may be the band's own, which only so small a cell holds near the defect. The charge 0 is stable by only 0.11 eV, which is within this method's error, so it may not be stable at all.", "The chemical potentials rest on energies at 0 K in r²SCAN+rVV10, by our DFT code, of the elements, the host and any competing phases, each relaxed within its symmetry and searched for lower magnetic states in small cells. Those phases were picked from lists of known and predicted crystals by earlier calculations and learned potentials' estimates, so one may have been missed. Unmeasured cells that seem to be only the host with a little of the guest weren't counted.", "The formation energy depends only on the difference between the two chemical potentials, and other pairs may give the same."], "on HSE06": ["Our DFT code then relaxed the perfect cell and 13 of the defect's structures in HSE06, on the same lattice but without dispersion forces. The perfect cell's atoms moved by up to 0.02 Å, which gained 0.14 eV, and the defect's structures were given the same moves beforehand. The valence-band top and the gap of 1.21 eV are HSE06's by our DFT code for the crystal's own cell, whose atoms were relaxed likewise, but on a k-mesh and with its symmetry kept. That widened the gap by 0.02 eV.", "The study in r²SCAN has these doubts. At a charge of +2 the larger supercell gave no usable energy for its lowest state, so that charge's energy and levels aren't settled. Whether a charge more positive than +1 is stable isn't known, since that turns on an energy that this method can't give. The hybrid started only from its structures, so a level beside a charge of +2 isn't settled here either.", "At each structure's end our DFT code searched for a lower electronic state, with the net spin free. The atoms were held in that search, so it can miss a state that is lower only once they have moved. At a charge of −4 it found a state 0.42 eV lower, with a net moment of 0.0 μB, which isn't counted, since the host's atoms take moments in it.", "With r²SCAN+rVV10, VASP also relaxed the states that are stable or nearly so in a larger supercell, of 114 atoms whose images lie 15.4 Å apart, and corrected them likewise. That changed their energies by +0.26 eV at +1, +0.22 eV at 0, +0.15 eV at −1, +0.03 eV at −2 and −0.03 eV at −3. In that cell they and the perfect crystal were last relaxed with four k-points in place of one, which by itself changed their energies by up to 0.04 eV. One more state was run in that cell, but at a charge of +2, a filled level lies too near an empty one there to be sure that it holds its electrons, so its energy is less sure. HSE06 wasn't run in that cell, and its energies at those charges are given the same changes. A still larger cell might move a level by up to as much again, either way. Any other charge takes the change of the nearest one that was repeated.", "As the Fermi level rises through the gap, the defect's charge seems to go from +2 to +1, then 0, then −1, then −2. (+2/+1) isn't settled, and came out 0.05 eV above the valence-band top and 1.16 eV below the conduction-band bottom. (+1/0) isn't settled, and came out 0.26 eV above the valence-band top and 0.95 eV below the conduction-band bottom. (0/−1) isn't settled, and came out 0.49 eV above the valence-band top and 0.72 eV below the conduction-band bottom. (−1/−2) isn't settled, and came out 0.97 eV above the valence-band top and 0.24 eV below the conduction-band bottom.", "Counting from the valence-band top, the study from r²SCAN+rVV10's energies, in HSE06's gap of 1.19 eV on r²SCAN's structure, has (+2/+1) at 0.24 eV; (+1/0) at 0.48 eV; (0/−1) at 0.71 eV; (−1/−2) at 1.04 eV. Not all of that study's levels are settled.", "At a charge of −2, with two unpaired electrons and 74% of the atoms' spin on four Mo, it has 5 Te at 2.47 to 2.73 Å, where Mo had 6 Te at 2.71 Å (of which 1 Te is now 3.76 Å away), and lies 0.8 Å off the site. At a charge of −1, with one unpaired electron and 85% of the atoms' spin on six Mo, it has 6 Te at 2.57 Å, where Mo had 6 Te at 2.71 Å. At a charge of 0, with two unpaired electrons and 78% of the atoms' spin on six Mo, it has 6 Te at 2.58 Å, where Mo had 6 Te at 2.71 Å. At a charge of +1, with one unpaired electron and 77% of the atoms' spin on five Mo, it has 6 Te at 2.58 Å, where Mo had 6 Te at 2.71 Å. At a charge of +2, it has 6 Te at 2.57 to 2.62 Å, where Mo had 6 Te at 2.71 Å.", "The defect's own relaxation in HSE06 gained 0.02 eV at +2, 0.01 eV at +1, 0.06 eV at 0, 0.03 eV at −1, 0.01 eV at −2, 0.04 eV at −3 and 0.01 eV at −4.", "The following capture's numbers are only for information, and aren't settled, since its level isn't. At a charge of 0 the defect can capture an electron from the conduction-band bottom, which frees 0.72 eV. The atoms then move, by 1.6 amu^½ Å in mass-weighted distance, and give 0.07 eV to phonons, so the emission peaks at 0.65 eV. They relax too little within the cell for the phonons' energy to be told from noise, but by a classical estimate the band is 0.14 eV wide at half its height at 300 K. As it came, that energy is 20 meV, for a Huang–Rhys factor of 3.6, which is only for information. The two states' parabolas cross 1.4 eV up, which is the classical barrier to capture without light. Any error in HSE06's gap passes into these energies.", "Each layer's mean position in its plane was held, since in a supercell one defect can make whole layers slide, as it couldn't in a large crystal. Where Ni has a partly filled d or f shell, its levels are less sure, since its starting structures and spins come from semilocal functionals, and a hybrid too can misplace such a shell. That near the valence-band top, and at so high a charge, (+2/+1) may not lie in the gap at all, given the error of the correction for the cell's size. That near the conduction-band bottom, and at so high a charge, (−1/−2) may not lie in the gap at all, given the error of the correction for the cell's size."], "on DD-RSH-CAM": ["Our DFT code then relaxed the perfect cell and 15 of the defect's structures in DD-RSH-CAM, on the same lattice but without dispersion forces. The perfect cell's atoms moved by up to 0.02 Å, which gained 0.09 eV, and the defect's structures were given the same moves beforehand. The valence-band top and the gap of 1.14 eV are DD-RSH-CAM's by our DFT code for the crystal's own cell, whose atoms were relaxed likewise, but on a k-mesh and with its symmetry kept. That widened the gap by 0.01 eV. DD-RSH-CAM's share of exact exchange falls from 100% at short range to 6% at long range, which is the inverse of the crystal's electronic permittivity, and is half way between at 0.4 Å. Where a band edge is made of d levels whose shell isn't full, DD-RSH-CAM's gap can be far too wide: by 1 to 3 eV in the monoxides from MnO to NiO (Liu et al., 2020, J. Phys.: Condens. Matter 32, 015502). In our tests it is 0.7 eV too wide in TiO₂, whose shell is empty, and in LiCoO₂, whose cobalt has no moment, it is 6.5 eV where HSE06 gives 4.2.", "The study in r²SCAN has these doubts. At a charge of +2 the larger supercell gave no usable energy for its lowest state, so that charge's energy and levels aren't settled. Whether a charge more positive than +1 is stable isn't known, since that turns on an energy that this method can't give. The hybrid started only from its structures and what those became in the other hybrid, so a level beside a charge of +2 isn't settled here either.", "At each structure's end our DFT code searched for a lower electronic state, with the net spin free. The atoms were held in that search, so it can miss a state that is lower only once they have moved. At a charge of +2 that search didn't finish. At a charge of −3 it found a state 0.15 eV lower, with a net moment of 3.0 μB, which isn't counted, since the host's atoms take moments in it. At a charge of −4 it found a state 1.18 eV lower, with a net moment of 4.0 μB, which isn't counted, since the host's atoms take moments in it.", "At a charge of −2 the defect was also relaxed from the structure and spin that it has in HSE06, which gave no clearly lower state that it holds tightly. At a charge of −3 the defect was also relaxed from the structure and spin that it has in HSE06, which gave no clearly lower state that it holds tightly.", "With r²SCAN+rVV10, VASP also relaxed the states that are stable or nearly so in a larger supercell, of 114 atoms whose images lie 15.4 Å apart, and corrected them likewise. That changed their energies by +0.26 eV at +1, +0.22 eV at 0, +0.15 eV at −1, +0.03 eV at −2 and −0.03 eV at −3. In that cell they and the perfect crystal were last relaxed with four k-points in place of one, which by itself changed their energies by up to 0.04 eV. One more state was run in that cell, but at a charge of +2, a filled level lies too near an empty one there to be sure that it holds its electrons, so its energy is less sure. DD-RSH-CAM wasn't run in that cell, and its energies at those charges are given the same changes. A still larger cell might move a level by up to as much again, either way. Any other charge takes the change of the nearest one that was repeated.", "As the Fermi level rises through the gap, the defect's charge seems to go from +1 to 0, then −1, then −2. (+1/0) isn't settled, and came out 0.23 eV above the valence-band top and 0.91 eV below the conduction-band bottom. (0/−1) isn't settled, and came out 0.44 eV above the valence-band top and 0.70 eV below the conduction-band bottom. (−1/−2) isn't settled, and came out 0.69 eV above the valence-band top and 0.45 eV below the conduction-band bottom.", "Counting from the valence-band top, the study from r²SCAN+rVV10's energies, in HSE06's gap of 1.2 eV, has (+2/+1) at 0.24 eV; (+1/0) at 0.48 eV; (0/−1) at 0.71 eV; (−1/−2) at 1.04 eV. That puts (+2/+1) 0.95 eV, (+1/0) 0.71 eV, (0/−1) 0.48 eV and (−1/−2) 0.15 eV below HSE06's conduction-band bottom. Not all of that study's levels are settled.", "At a charge of −2, with two unpaired electrons and 68% of the atoms' spin on one Ni and four Mo, it has 5 Te at 2.57 to 2.83 Å, where Mo had 6 Te at 2.71 Å (of which 1 Te is now 3.52 Å away), and lies 0.6 Å off the site. At a charge of −1, with one unpaired electron and 76% of the atoms' spin on one Ni and six Mo, it has 6 Te at 2.66 to 2.73 Å, where Mo had 6 Te at 2.71 Å. At a charge of 0, with two unpaired electrons and 59% of the atoms' spin on one Ni and four Mo, it has 6 Te at 2.69 Å, where Mo had 6 Te at 2.71 Å. At a charge of +1, with one unpaired electron and 37% of the atoms' spin on one Ni and one Mo, it has 6 Te at 2.67 to 2.73 Å, where Mo had 6 Te at 2.71 Å.", "The defect's own relaxation in DD-RSH-CAM gained 0.04 eV at +2, 0.32 eV at +1, 0.36 eV at 0, 0.33 eV at −1, 0.30 eV at −2, 0.42 eV at −3 and 0.08 eV at −4.", "The following capture's numbers are only for information, and aren't settled, since its level isn't. At a charge of −2 the defect can capture a hole from the valence-band top, which frees 0.69 eV. The atoms then move, by 7.8 amu^½ Å in mass-weighted distance, and give 0.09 eV to phonons, so the emission peaks at 0.60 eV. They relax too little within the cell for the phonons' energy to be told from noise, but by a classical estimate the band is 0.16 eV wide at half its height at 300 K. As it came, that energy is 12 meV, for a Huang–Rhys factor of 7.4, which is only for information. The two states' parabolas cross 1.00 eV up, which is the classical barrier to capture without light. Any error in DD-RSH-CAM's gap passes into these energies.", "Each layer's mean position in its plane was held, since in a supercell one defect can make whole layers slide, as it couldn't in a large crystal. Where Ni has a partly filled d or f shell, its levels are less sure, since its starting structures and spins come from semilocal functionals, and a hybrid too can misplace such a shell. "]}, "run_times": ["HSE06 single point, with a search for lower states, in our DFT code, 2 runs (54 atoms): 1,805 to 1,815 s each on 8 vCPUs (Intel Xeon).", "HSE06 relaxation, with a search for lower states, in our DFT code, 14 runs (54 atoms): 627 to 11,271 s each on 8 vCPUs (AMD EPYC, Intel Xeon).", "HSE06 band edges of the host in our DFT code, 2 runs (6 atoms): 15 to 16 s each on 16 vCPUs (AMD EPYC, Intel Xeon).", "HSE06 relaxation of the host's own cell in our DFT code (6 atoms): 12 s on 8 vCPUs (AMD EPYC).", "DD-RSH-CAM single point, with a search for lower states, in our DFT code (54 atoms): 2,193 s on 8 vCPUs (Intel Xeon).", "DD-RSH-CAM relaxation, with a search for lower states, in our DFT code, 16 runs (54 atoms): 1,197 to 26,720 s each on 8 vCPUs (AMD EPYC, Intel Xeon).", "DD-RSH-CAM band edges of the host in our DFT code, 2 runs (6 atoms): 11 to 21 s each on 16 vCPUs (AMD EPYC).", "DD-RSH-CAM relaxation of the host's own cell in our DFT code (6 atoms): 12 s on 8 vCPUs (AMD EPYC).", "DD-RSH-CAM single point, with a search for lower states, in our DFT code (54 atoms): 42 s on one H100.", "HSE06 single point of a reference in our DFT code, 2 runs (1 atoms): 25 to 94 s each on 8 vCPUs (AMD EPYC).", "r²SCAN+rVV10 single point, with a search for lower states, in our DFT code, 6 runs (54 atoms): 484 to 1,442 s each on 8 vCPUs (Intel Xeon).", "r²SCAN+rVV10 single point of a reference in our DFT code, 2 runs (1 atoms): 5 s each on 8 vCPUs (AMD EPYC)."]}